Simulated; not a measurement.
{"reaction": "IrF6 + H2 → IrHF5 + HF", "what": "Exchange of F in iridium hexafluoride with H2, in the gas", "about": "Each species is calculated as one uncharged molecule in vacuum, in its lowest form found, whatever its form in a real solid, liquid or vapour. Molecules are chosen to fill series, and some have never been made.", "series": ["Exchange of F in MF6 with H2, in the gas", "Exchange of F in IrF6 with a co-reactant, in the gas"], "method": {"program": "The DFT code, in Gaussian basis sets, with all electrons and scalar relativity (X2C).", "structures": "Shapes, conformers and spins were searched with the learned potential OrbMol-v2. The lowest few of each spin were then relaxed in PBE0-D3(BJ), which also gave the harmonic vibrations. That used x2c-TZVPPall on C and H, and the energies' basis on other atoms.", "energies": "Single points on those structures, each with a search for lower electronic states, in x2c-TZVPPall (quadruple zeta from K on) with added diffuse functions, and with no counterpoise correction. Open shells are unrestricted, and so is a singlet where that lowers it. Each species has the spin that is lowest in ωB97M-V, which is the main method. ωB97M(2) is a double hybrid. Its second-order term can fail badly for a partly filled d shell, above all in the first row.", "CCSD(T)": "On restricted Hartree–Fock orbitals, in x2c-TZVPPall, plus MP2's change on going to x2c-QZVPPall with added diffuse functions. Hf to Hg instead have cc-pwCVTZ-PP and cc-pwCVQZ-PP, with core potentials. The valence is correlated, with any shells just under it, and the rest is frozen. It isn't extrapolated to a complete basis.", "thermal_terms": "An ideal gas at 1 bar, of rigid rotors with PBE0-D3(BJ)'s unscaled harmonic vibrations. The entropy of modes under about 100 cm⁻¹ is damped by Grimme's formula. Only one conformer counts, so entropies and free energies of floppy molecules are rough. All the methods share these terms, and the spin–orbit shift.", "charges_and_bond_orders": "Intrinsic charges and spin populations come from the DFT code's own form of intrinsic atomic orbitals, and bond orders are Wiberg–Mayer indices in similar orbitals.", "spin_orbit_coupling": "Its shift is that of self-consistent two-component PBE0, in a triple-zeta basis with spin–orbit core potentials on heavy atoms. A light degenerate radical has its first-order lowering instead, and a free F, Cl or Br atom has its hydride's shift plus that lowering (an atom's from the DFT code's built-in PBE atom)."}, "check_against_measurements": "This reaction counts as unchecked, as the check had too few cases like it. On 30 measured exchange enthalpies (nearly all the mean, per ligand, of replacing all of a centre's halides, methyls or hydrides with HF or water), ωB97M-V is off by a mean of 5 kJ/mol (11%), and passes the marks that were set beforehand.", "check_of_the_search": "Of 139 random reactions that were searched again, with 2.5 times the effort and other random starts, 0 of 263 species and 2 of 32 saddles came out over 4 kJ/mol lower. The largest fall in a barrier was 41 kJ/mol (13%). The reaction enthalpies moved by a mean of 0.1 kJ/mol (0.04%). That leaves out 1 whose repeat hadn't ended.", "products_less_reactants": {"enthalpy_at_298_K_kJ_per_mol": {"ωB97M-V": -25.4, "PBE0-D3(BJ)": -24.3, "r²SCAN-D4": 2.0, "ωB97M(2)": -18.4, "CCSD(T)": -29.6}, "agreement": "The 5 values leave its sign open, as at least one is within 4 kJ/mol of zero. They span 32 kJ/mol, or 124% of ωB97M-V's.", "its_parts_kJ_per_mol": {"ωB97M-V electronic energy": -35.8, "spin–orbit shift": 0.1, "PBE0-D3(BJ) zero-point energy": 11.3, "heating to 298 K": -1.0}, "PBE0-D3(BJ)_entropy_at_298_K_J_per_mol_K": 52, "ωB97M-V_Gibbs_energy_at_1_bar_kJ_per_mol": {"298 K": -41, "500 K": -51, "700 K": -59}, "D3(BJ)_dispersion's_part_of_PBE0's_value_kJ_per_mol": 0.6}, "barrier": {"path": "One step, in the reactant's spin, in which one molecule of the co-reactant binds to the centre, and passes a hydrogen to the leaving ligand's donor atom. No other mechanism was searched, and one may be faster. Oxidative addition followed by reductive elimination, a common path on a centre with d electrons to spare, wasn't searched.", "no_result": "In 48 tries the learned potential OrbMol-v2 found no saddle point that joins these reactants and products. That doesn't show that there is none."}, "species": [{"species": "IrF6", "name": "iridium hexafluoride", "formula": "F6Ir", "spin": "quartet", "⟨S²⟩_in_ωB97M-V": 3.759, "spins_tried": ["doublet", "quartet"], "electronic_energies_of_other_low_spins_over_this_one_kJ_per_mol": {"broken-symmetry doublet (a mixture of spins, with ⟨S²⟩ = 1.75 in ωB97M-V)": {"ωB97M-V": 51.6, "PBE0-D3(BJ)": 49.5, "r²SCAN-D4": 44.0, "ωB97M(2)": 48.1}}, "starts_relaxed": {"by the learned potential": 34, "by DFT, until clearly higher": 10}, "in_PBE0-D3(BJ)": {"bonds_to_the_centre": [{"ligand": "F", "count": 6, "distances_Å": {"Ir–F": 1.831}, "bond_order": 0.69, "relaxed_force_constant_N_per_m": 518, "ligand's_intrinsic_charge_e": -0.42}], "angles_degrees": {"F–Ir–F": [90, 180]}, "centre's_charge_e": {"intrinsic": 2.49, "Bader": 2.88}, "centre's_intrinsic_spin_population": 1.83, "dipole_moment_D": 0.0, "highest_filled_level_eV": -11.24, "orbital_gap_eV": 4.1, "zero_point_energy_kJ_per_mol": 39.3, "entropy_at_298_K_J_per_mol_K": 355, "strongest_harmonic_infrared_bands_[cm⁻¹,km/mol]": [[284, 45], [734, 574]], "atoms_Å": "Ir 0.000 0.000 0.000; F -1.468 0.773 -0.775; F -0.456 -1.611 -0.741; F 0.456 1.611 0.742; F 1.468 -0.773 0.776; F 0.995 0.401 -1.484; F -0.994 -0.402 1.484"}}, {"species": "H2", "name": "hydrogen", "formula": "H2", "smiles": "[H][H]", "spin": "singlet"}, {"species": "IrHF5", "name": "pentafluorohydridoiridium", "formula": "HF5Ir", "spin": "quartet", "⟨S²⟩_in_ωB97M-V": 3.762, "spins_tried": ["doublet", "quartet"], "electronic_energies_of_other_low_spins_over_this_one_kJ_per_mol": {"broken-symmetry doublet (a mixture of spins, with ⟨S²⟩ = 1.76 in ωB97M-V)": {"ωB97M-V": 52.6, "PBE0-D3(BJ)": 50.0, "r²SCAN-D4": 44.3, "ωB97M(2)": 48.6}}, "starts_relaxed": {"by the learned potential": 34, "by DFT, until clearly higher": 10}, "in_PBE0-D3(BJ)": {"bonds_to_the_centre": [{"ligand": "H", "count": 1, "distances_Å": {"Ir–H": 1.592}, "bond_order": 0.69, "relaxed_force_constant_N_per_m": 306, "ligand's_intrinsic_charge_e": -0.08}, {"ligand": "F", "count": 4, "distances_Å": {"Ir–F": 1.832}, "bond_order": 0.71, "relaxed_force_constant_N_per_m": 508, "ligand's_intrinsic_charge_e": -0.41}, {"ligand": "F", "count": 1, "distances_Å": {"Ir–F": 1.915}, "bond_order": 0.52, "relaxed_force_constant_N_per_m": 384, "ligand's_intrinsic_charge_e": -0.5}], "angles_degrees": {"F–Ir–F": [90, 92, 93, 175], "F–Ir–H": [87, 180]}, "centre's_charge_e": {"intrinsic": 2.23, "Bader": 2.5}, "centre's_intrinsic_spin_population": 1.92, "dipole_moment_D": 1.94, "highest_filled_level_eV": -10.87, "orbital_gap_eV": 3.97, "zero_point_energy_kJ_per_mol": 52.1, "entropy_at_298_K_J_per_mol_K": 364, "strongest_harmonic_infrared_bands_[cm⁻¹,km/mol]": [[135, 12], [257, 27], [615, 126], [702, 260], [756, 128]], "atoms_Å": "Ir 0.000 0.000 0.000; H 1.443 0.487 -0.462; F -0.588 0.416 -1.684; F -1.736 -0.589 0.553; F -0.321 1.722 0.534; F 0.470 -1.672 -0.581; F 0.737 -0.365 1.637"}}, {"species": "HF", "name": "hydrogen fluoride", "formula": "HF", "smiles": "F", "spin": "singlet"}], "run_times": ["search over shapes, conformers and spins, with the learned potential OrbMol-v2, 4 runs (2 to 7 atoms): 10 to 46 s each on 4 vCPUs (AMD EPYC).", "PBE0-D3(BJ) relaxations and vibrations, in the DFT code, 4 runs (2 to 7 atoms): 3 to 3,358 s each on 4 vCPUs (AMD EPYC).", "single points in four functionals, with PBE0's charges and bond orders, in the DFT code, 6 runs (2 to 7 atoms): 9 to 308 s each on 4 vCPUs (AMD EPYC).", "PBE0 single points without and with spin–orbit coupling, in the DFT code, 4 runs (2 to 7 atoms): 3 to 40 s each on 4 vCPUs (AMD EPYC).", "CCSD(T) in a triple-zeta basis, and MP2 in a quadruple-zeta one, in the DFT code, 2 runs (7 atoms): 550 to 720 s each on 16 vCPUs (AMD EPYC).", "CCSD(T) in a triple-zeta basis, and MP2 in a quadruple-zeta one, in the DFT code, 2 runs (2 atoms): 3 s each on 4 vCPUs (AMD EPYC).", "search for the saddle point, with the learned potential OrbMol-v2 (9 atoms): 283 s on 4 vCPUs (AMD EPYC)."]}